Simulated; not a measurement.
{"formula": "HfZr2Pd4P4", "space_group": "Pm", "property": "relaxed structure and formation energy", "method": {"name": "r²SCAN", "program": "dft", "known_error": "On compounds other than oxides and halides in our tests, it missed measured formation enthalpies by 0.06 eV per atom and volumes by 1.6% on average. Its competing phases and elements may have used any of our builds. Put on one zero, their energies agreed within 0.13 meV per atom in nine of ten, but about one magnetic run in fifty ended in another state."}, "notes": ["A learned potential took the relaxation's first steps, and DFT finished it. No distortion of lower symmetry was looked for, except any that an order of spins or orbitals brings, so the crystal may be unstable against one.", "The values with spin–orbit coupling rest on a further run, with no atom moved. All the others leave it out.", "The hull is built from a list of measured and predicted phases of these elements, in the same method. Most of those were relaxed by a learned potential and then loosely by DFT, which in a few left the potential's cell as it was.", "In our tests the cohesive energies of 22 transition metals missed by 0.4 eV per atom on average, and a compound carries its elements' errors in proportion.", "The states at the Fermi level are averaged over about 0.1 eV.", "A label such as Zr1 counts that element's sites, in the structure's order.", "Our list of phases has no other structure of this formula, so none was compared."], "structure": {"cell": {"a": 6.524, "b": 3.799, "c": 7.456, "beta": 90.37}, "sites": [["Hf", "1a", 0, 0, 0], ["Zr", "1b", 0.0694, 0.5, 0.3691], ["Zr", "1b", 0.5665, 0.5, 0.5168], ["Pd", "1a", 0.3867, 0, 0.2393], ["Pd", "1a", 0.891, 0, 0.6284], ["Pd", "1b", 0.1784, 0.5, 0.7506], ["Pd", "1b", 0.6811, 0.5, 0.1219], ["P", "1a", 0.2874, 0, 0.5591], ["P", "1a", 0.7795, 0, 0.3122], ["P", "1b", 0.2778, 0.5, 0.0614], ["P", "1b", 0.7731, 0.5, 0.8133]], "relaxed_in": "r²SCAN", "before_relaxation": {"source": "a calculated one from the Open Quantum Materials Database", "space_group": "Pm", "cell": {"a": 6.531, "b": 3.817, "c": 7.508, "beta": 90.43}, "sites": [["Hf", "1a", 0, 0, 0], ["Zr", "1b", 0.0691, 0.5, 0.3679], ["Zr", "1b", 0.5667, 0.5, 0.5131], ["Pd", "1a", 0.3867, 0, 0.2371], ["Pd", "1a", 0.8908, 0, 0.6293], ["Pd", "1b", 0.1804, 0.5, 0.7508], ["Pd", "1b", 0.6812, 0.5, 0.1188], ["P", "1a", 0.2864, 0, 0.5573], ["P", "1a", 0.7789, 0, 0.3117], ["P", "1b", 0.2784, 0.5, 0.0605], ["P", "1b", 0.772, 0.5, 0.8111]]}}, "values": {"formation_energy_eV_per_atom": -1.048, "energy_above_hull_meV_per_atom": 11, "cohesive_energy_eV_per_atom": 5.38, "band_gap_eV": 0.0, "states_at_fermi_level_per_eV_per_atom": 0.1, "unenhanced_sommerfeld_coefficient_mJ_per_K2_per_mol_of_atoms": 0.25, "density_g_per_cm3": 8.18, "volume_Å3_per_atom": 16.8, "magnetic_order": "none", "formation_energy_with_spin_orbit_eV_per_atom": -1.045, "band_gap_with_spin_orbit_eV": 0.0, "states_at_fermi_level_with_spin_orbit_per_eV_per_atom": 0.1, "dimensions_of_bonding": 3, "is_polar": true, "nearest_neighbours_Å": {"Pd–P": 2.38, "Zr–P": 2.58, "Hf–P": 2.66}, "neighbours": {"Hf": "5 P (2 at 2.66, 1 at 2.74 and 2 at 2.78 Å), 6 Pd at 2.86 to 3.08 Å and 2 Zr at 3.37 Å", "Zr1": "5 P (1 at 2.67, 2 at 2.71 and 2 at 2.76 Å), 6 Pd at 2.93 to 3.12 Å, 2 Hf at 3.37 Å and 2 Zr at 3.42 and 3.47 Å", "Zr2": "5 P (1 at 2.58, 2 at 2.65 and 2 at 2.81 Å), 6 Pd (2 at 2.96, 3 at 3.04 and 1 at 3.08 Å) and 2 Zr at 3.42 and 3.47 Å", "Pd1": "4 P (2 at 2.42, 1 at 2.47 and 1 at 2.62 Å), 2 Pd at 2.84 Å, 4 Zr (2 at 2.98 and 2 at 3.04 Å) and 1 Hf at 3.08 Å [PdP₄ tetrahedron, angles 94 to 117°]", "Pd2": "4 P (1 at 2.46, 2 at 2.47 and 1 at 2.64 Å), 2 Pd at 2.82 Å, 1 Hf at 2.86 Å and 4 Zr (2 at 2.95 and 2 at 2.96 Å) [PdP₄ tetrahedron, angles 96 to 116°]", "Pd3": "4 P (1 at 2.40, 2 at 2.48 and 1 at 2.69 Å), 2 Pd at 2.82 Å, 2 Hf at 2.91 Å and 2 Zr at 2.93 and 3.08 Å [PdP₄ tetrahedron, uneven bonds, angles 95 to 119°]", "Pd4": "4 P (1 at 2.38, 2 at 2.45 and 1 at 2.67 Å), 2 Pd at 2.84 Å, 2 Hf at 2.96 Å and 2 Zr at 3.04 and 3.12 Å [PdP₄ tetrahedron, uneven bonds, angles 95 to 119°]", "P1": "4 Pd (1 at 2.47, 2 at 2.48 and 1 at 2.64 Å) and 4 Zr (2 at 2.65 and 2 at 2.76 Å)", "P2": "4 Pd (2 at 2.45, 1 at 2.46 and 1 at 2.62 Å), 4 Zr (2 at 2.71 and 2 at 2.81 Å) and 1 Hf at 2.74 Å", "P3": "4 Pd (1 at 2.40, 2 at 2.42 and 1 at 2.67 Å), 2 Hf at 2.66 Å and 1 Zr at 2.67 Å", "P4": "4 Pd (1 at 2.38, 2 at 2.47 and 1 at 2.69 Å), 1 Zr at 2.58 Å and 2 Hf at 2.78 Å"}, "shortest_distances_of_other_pairs_Å": {"Hf–Hf": 3.8}, "lowest_mixture_of_other_formulas": [{"formula": "Zr5Pd9P7", "space_group": "Amm2", "share_of_atoms": 0.636, "formation_energy_eV_per_atom": -1.007, "structure_is_from": "the Materials Project"}, {"formula": "HfP", "space_group": "P6_3/mmc", "share_of_atoms": 0.121, "formation_energy_eV_per_atom": -1.437, "structure_is_from": "the Materials Project"}, {"formula": "Pd3P", "space_group": "Pnma", "share_of_atoms": 0.121, "formation_energy_eV_per_atom": -0.509, "structure_is_from": "the Materials Project"}, {"formula": "HfZrP2", "space_group": "P6_3mc", "share_of_atoms": 0.121, "formation_energy_eV_per_atom": -1.501, "structure_is_from": "OQMD"}], "energy_above_that_mixture_meV_per_atom": 11}, "notes_on_the_results": {"notes": ["Through its 5 P, Hf shares edges with 2 Hf, 2 Zr and 6 Pd, and corners with 4 Zr and 8 Pd. Through its 5 P, Zr1 shares edges with 2 Hf, 4 Zr and 6 Pd, and corners with 4 Zr (Zr–P–Zr 137 to 142°) and 8 Pd. Through its 5 P, Zr2 shares edges with 4 Zr and 6 Pd, and corners with 4 Hf, 4 Zr (Zr–P–Zr 137 to 142°) and 8 Pd. Through their 4 P, Pd1 and Pd2 each share edges with 1 Hf, 4 Zr and 2 Pd, and corners with 3 Hf, 2 Zr and 8 Pd (Pd–P–Pd 100 to 129°). Through its 4 P, Pd3 shares edges with 2 Hf, 2 Zr and 2 Pd, and corners with 6 Zr and 8 Pd (Pd–P–Pd 100 to 129°). Through its 4 P, Pd4 shares edges with 2 Hf, 2 Zr and 2 Pd, and corners with 2 Hf, 6 Zr and 8 Pd (Pd–P–Pd 101 to 129°).", "The formation energy is relative to hcp Hf, ω-Zr (lower in r²SCAN than its usual form), fcc Pd (ferromagnetic in r²SCAN, unlike the real metal; the moments lower that metal by about 10 meV per Pd atom) and black P (measured enthalpies usually start from red P or else from white P, which lies higher).", "No lower state came from starting with parallel spins.", "It has no gap, as the valence and conduction bands overlap, by at least 0.42 eV.", "With spin–orbit coupling it has no gap, as the valence and conduction bands overlap by at least 0.39 eV. Without it there is none, as they overlap by at least 0.42 eV. The two overlaps come from different k-points, so a change in them needn't all be the coupling's."]}, "run_times": {"relaxation_and_ground_state": ["The learned potential PET-MAD, first guess at the structure, which DFT may not use (11 atoms): 12 s on 4 vCPUs (Intel Xeon).", "r²SCAN single point, 2 runs (11 atoms): 23 s (168 k-points, light settings) and 27 s (54 k-points, spin-polarised) on 4 vCPUs (AMD EPYC).", "r²SCAN single point, 3 runs (11 atoms): from 12 s (168 k-points, spin-polarised, light settings) to 17 s (480 k-points) on 16 vCPUs (AMD EPYC), summing to 43 s.", "r²SCAN relaxation (11 atoms, 210 k-points, 6 steps): 21 s on 16 vCPUs (AMD EPYC).", "r²SCAN single point with band energies, 3 runs (11 atoms, 240 k-points): from 15 s (bands at 35 k-points) to 48 s (bands at 1,109 k-points) on 16 vCPUs (AMD EPYC), summing to 82 s.", "r²SCAN single point with band energies (11 atoms, 240 k-points, bands at 20 k-points): 35 s on 4 vCPUs (AMD EPYC).", "r²SCAN single point with density of states (11 atoms, 96 k-points, 768-point k-mesh for the density of states): 16 s on 16 vCPUs (AMD EPYC).", "r²SCAN+SOC single point with density of states (11 atoms, 96 k-points, 768-point k-mesh for the density of states): 59 s on 16 vCPUs (AMD EPYC).", "r²SCAN+SOC single point with band energies (11 atoms, 96 k-points, bands at 16 k-points): 24 s on 16 vCPUs (AMD EPYC).", "Together these used 72 vCPU-minutes."]}}